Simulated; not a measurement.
{"molecule": "InMe3(NH3)", "what": "The cross section and rate for the ionisation of amminetrimethylindium by electrons, with its polarisability, in the gas", "formula": "C3H12InN", "ligands": {"Me": "methyl", "NH3": "ammine"}, "about": "Each species is calculated as one molecule in vacuum, in its lowest form found. Molecules are chosen to fill series, and some have never been made.", "series": ["The ions of MMe3(NH3), in the gas", "The ions of In(NH3)X3, in the gas", "The ions of InMe3L (L neutral), in the gas", "The ions of InMeₙ(NH3), in the gas"], "method": {"structure": "The lowest form found of the neutral, a singlet, from starts that the learned potential OrbMol-v2 proposed. It was relaxed in ωB97X-D3(BJ), in PySCF.", "cross_section": "The binary-encounter-Bethe (BEB) model of Kim and Rudd (Phys. Rev. A 50, 3954), a formula with no fitted constant, on the binding and kinetic energies of Hartree–Fock orbitals from PySCF 2.15.1. Those are in def2-TZVP. The level with the largest share (100%) of the orbital that ωB97X-D3(BJ)'s ion lacks is moved to ωB97M-V's vertical ionisation energy, as is any that lies above that, and the others keep Hartree–Fock's energies, which are often too deep. The rates depend strongly on those levels, so they're rougher than the peak. It's the total over all the ions that a collision gives, but leaves out excitation followed by autoionisation. Orbitals of like energies are listed together. Atoms beyond Ne have that basis uncontracted, and SBKJC core potentials, after Huo and Kim (Chem. Phys. Lett. 319, 576). Ionisation from those cores is left out.", "on_G₀W₀'s_levels": "The same sum, on ωB97X-D3(BJ)'s orbitals in that basis, with their binding energies from PySCF's G₀W₀ (density-fitted, by analytic continuation), and with no level moved. Each estimates a band of the photoelectron spectrum, without spin–orbit coupling, though beyond about 20 eV a real band often breaks up into satellites. Levels that DFT puts deeper than 40 eV only keep DFT's energies, and are marked so. A level's make-up is Löwdin's, in the free atoms' orbitals.", "dipole_and_polarisability": "ωB97M-V without its VV10 term, in PySCF, with all electrons in x2c-TZVPPall and diffuse functions. The polarisability is the electronic part alone, from the dipole in small static fields."}, "checks_against_measurements": ["On 13 measured peak cross sections of main-group molecules (etchants, CO2 and halides of Si, Ga, Ge and Sn), BEB on Hartree–Fock's levels is off by a mean of 1.54 Å² (20.6%), and it misses the limits that were set beforehand (20% in values, 50% in their differences, and 85% of those with the right sign). Its mean signed error is -9.8%, and its largest is 3.71 Å². Its differences between related molecules are 38% off, and 10 of the 11 that are clearly not zero have the right sign. On those 13, BEB on G₀W₀'s levels is off by 22.7%, and misses the limits too. On 7 more (alcohols, oxides of nitrogen and C2H2), which are too few to judge, the two are off by 12.5% and 20.6%, or 16.1% and 19.5% with a rough value for SiMe4.", "The rates, and the cross sections away from the peak, aren't checked.", "On 240 measured photoelectron bands up to 20 eV, of 50 small closed-shell molecules with no metal (matched in order), G₀W₀ is off by a mean of 0.24 eV (1.6%) and at most 1.0 eV, which passes the limit of 3% that was set beforehand. On 58 measured first bands of closed shells, many with heavy atoms, G₀W₀ is off by a mean of 0.15 eV (1.3%) and at most 0.5 eV, which passes the limit of 3% that was set beforehand. Radicals' aren't checked.", "On 16 measured polarisabilities (of hydrides, halides, three metallocenes and OsO4), ωB97M-V is off by a mean of 0.31 Å³ (3.6%), which passes the limit of 6% that was set beforehand, as do its trends. It had no case like this one, so this counts as unchecked."], "vertical_ionisation_energy_eV": {"ωB97M-V": 8.48, "PBE0-D3(BJ)": 8.21, "r²SCAN-D4": 8.03, "B2GP-PLYP-D3(BJ)": 8.35, "CCSD(T)": 8.5}, "Hartree–Fock_orbitals_[binding_eV,kinetic_eV,electrons]": [[9.2, 31.7, 4, "moved to the ionisation energy"], [11.8, 34.1, 2], [13.9, 25.3, 12], [15.0, 33.8, 2], [18.9, 36.3, 4], [23.8, 41.8, 6], [26.4, 115.2, 10], [32.9, 49.2, 2], [95.6, 89.6, 6], [142.9, 59.7, 2], [304.1, 436.0, 6], [424.7, 601.8, 2]], "BEB_cross_section_Å²": {"10 eV": 0.608, "12 eV": 1.41, "15 eV": 3.08, "20 eV": 6.76, "30 eV": 11.9, "50 eV": 16.2, "70 eV": 17.0, "100 eV": 16.5, "200 eV": 13.2, "500 eV": 7.84, "1000 eV": 4.79}, "its_peak": {"eV": 73, "Å²": 17.0}, "BEB_rate_coefficient_for_Maxwellian_electrons_m³_per_s": {"kT = 2 eV": {"value": 7.4e-16, "with_the_methods'_highest_and_lowest_ionisation_energies": [7.4e-16, 9.8e-16]}, "kT = 3 eV": {"value": 4.8e-15, "with_the_methods'_highest_and_lowest_ionisation_energies": [4.7e-15, 5.7e-15]}, "kT = 5 eV": {"value": 2.6e-14, "with_the_methods'_highest_and_lowest_ionisation_energies": [2.6e-14, 2.9e-14]}, "kT = 10 eV": {"value": 1.2e-13, "with_the_methods'_highest_and_lowest_ionisation_energies": [1.2e-13, 1.3e-13]}}, "on_G₀W₀'s_levels": {"G₀W₀_levels_[binding_eV,kinetic_eV,electrons,make-up]": [[8.6, 32.9, 4, "77% C 2p"], [11.0, 38.7, 2, "37% C 2p, 36% N 2p"], [13.1, 25.9, 12, "58% C 2p, 38% H 1s"], [13.8, 31.5, 2, "49% N 2p, 24% C 2p"], [18.0, 37.2, 4, "65% N 2p, 31% H 1s"], [20.8, 48.2, 6, "41% C 2s, 35% H 1s"], [22.7, 119.8, 4, "99% In 4d"], [22.9, 103.7, 6, "83% In 4d"], [29.1, 50.0, 2, "60% N 2s, 35% H 1s"], [83.5, 89.8, 6, "100% In 4p", "DFT's"], [126.6, 60.5, 2, "98% In 4s", "DFT's"], [278.2, 435.6, 6, "99% C 1s", "DFT's"], [393.3, 601.4, 2, "100% N 1s", "DFT's"]], "BEB_cross_section_Å²": {"10 eV": 0.506, "12 eV": 1.34, "15 eV": 3.51, "20 eV": 7.49, "30 eV": 13.2, "50 eV": 17.7, "70 eV": 18.6, "100 eV": 18.0, "200 eV": 14.3, "500 eV": 8.51, "1000 eV": 5.19}, "its_peak": {"eV": 72, "Å²": 18.6}, "BEB_rate_coefficient_for_Maxwellian_electrons_m³_per_s": {"kT = 2 eV": 7.3e-16, "kT = 3 eV": 5e-15, "kT = 5 eV": 2.9e-14, "kT = 10 eV": 1.4e-13}, "agreement": "Its first level, at 8.64 eV, is 1% above ωB97M-V's vertical ionisation energy without its spin–orbit shift. Its peak is 9% above that on Hartree–Fock's levels, and its rate at kT = 3 eV is 5% above theirs."}, "in_ωB97M-V": {"dipole_moment_D": 4.11, "mean_polarisability_Å³": 13.7}, "atoms_in_ωB97X-D3(BJ)_Å": "In 0.000 0.000 0.000; C -2.053 -0.687 -0.111; H -2.204 -1.585 0.511; H -2.334 -0.955 -1.142; H -2.757 0.080 0.251; C 0.624 1.172 1.713; H -0.157 1.887 2.021; H 1.546 1.739 1.500; H 0.834 0.525 2.580; C 1.509 -1.004 -1.188; H 1.832 -1.942 -0.707; H 1.127 -1.267 -2.189; H 2.407 -0.378 -1.316; N -0.289 1.882 -1.495; H -0.005 2.745 -1.044; H 0.270 1.763 -2.334; H -1.261 1.972 -1.771", "run_times": ["ωB97X-D3(BJ) relaxations of a neutral species, with its vibrations, and its single points in four functionals and with spin–orbit coupling, and its ions at that structure, its Hartree–Fock orbitals and its dipole in small fields, in PySCF (17 atoms): 810 s on 8 vCPUs (Intel Xeon).", "ωB97X-D3(BJ) single points of a neutral and its cation, with the neutral's Hartree–Fock orbitals and G0W0 levels, in PySCF (17 atoms): 65 s on 4 vCPUs (Intel Xeon)."]}